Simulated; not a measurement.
{"formula": "Ca2Ag3TaO6", "space_group": "C2/m", "property": "spin–orbit splittings at the band edges", "method": {"name": "r²SCAN with spin–orbit coupling", "program": "dft", "known_error": "In our tests on 11 semiconductors with no atom heavier than tellurium, r²SCAN's split-off energies were typically 5% under the measured ones (in Carrier and Wei, arXiv:cond-mat/0403409), while its gaps are usually too narrow, and its spin splittings have had only one test against measurement (Sakano et al., arXiv:1205.3005)."}, "notes": ["The bands, and so the gap, were made self-consistent with spin–orbit coupling, with no atom moved.", "The crystal has an inversion, which with time reversal keeps every level twofold, so no band's spins are split.", "Coordinates of k are in the reciprocal axes of the conventional cell.", "The remaining notes are on the crystal's structure and ground state.", "r²SCAN puts Cu's and Ag's filled d levels too high, so such a compound's gap is typically 0.8 to 1.5 eV too narrow, and can close."], "structure": {"cell": {"a": 5.827, "b": 10.102, "c": 6.546, "beta": 107.6}, "sites": [["Ag", "2a", 0, 0, 0], ["Ag", "4g", 0, 0.3477, 0], ["Ca", "4h", 0, 0.1667, 0.5], ["Ta", "2d", 0, 0.5, 0.5], ["O", "4i", 0.1522, 0, 0.3289], ["O", "8j", 0.0871, 0.3547, 0.3299]], "relaxed_in": "r²SCAN", "starting_structure": "a guess, made by putting other elements into another crystal's structure, and relaxing or resizing it with learned potentials"}, "values": {"r²SCAN_gap_without_the_coupling_eV": 2.25, "r²SCAN_gap_with_the_coupling_eV": 2.23, "valence_top_at": "zone-boundary point k = (0, 0, 0.5)", "conduction_bottom_at": "Γ", "valence_spin_splitting_meV": 0, "valence_spin_splitting_coefficient_α_eV_Å": 0, "conduction_spin_splitting_meV": 0, "conduction_spin_splitting_coefficient_α_eV_Å": 0}, "ground_state": {"method": "r²SCAN", "program": "dft", "energy_above_hull_meV_per_atom": 0, "magnetic_order": "none"}, "notes_on_the_results": {"notes": ["Without the coupling, neither edge is a threefold level that lies clear of the other bands, so no split-off energy is given."]}, "run_times": {"this_property": ["r²SCAN+SOC single point with band energies (12 atoms, 60 k-points, with a search for the band edges over many further k-points): 17 s on 16 vCPUs (AMD EPYC)."]}}